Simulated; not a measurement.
{"formula": "NiAlON", "space_group": "P4/nmm", "property": "Bader charges", "method": {"name": "r²SCAN, with Bader's analysis of the density", "program": "our DFT code", "known_error": "In our tests on over 100 crystals, our DFT code's and VASP's mean charges of an element differed by 0.01 e in the median, and by about 0.3 e at most, in perchlorates, where our DFT code's match a calculation with all the electrons."}, "notes": ["A Bader charge is not an oxidation state: in a salt it's usually smaller, and in an alloy it also counts how the atoms share the space.", "Our own script averages the atoms' charges, and gives any maximum of the density on a bond between two like atoms of a non-metal or metalloid to those atoms.", "Electrons between the atoms, as in an electride, count as an atom's unless the density has a maximum there."], "caution": "The crystal's structure or ground state is in some doubt; see the notes after the results.", "values": {"mean_charges_e": {"Ni": 0.82, "Al": 2.54, "O": -1.76, "N": -1.61}, "mean_basin_volumes_Å3": {"Ni": 10.5, "Al": 3.8, "O": 14.6, "N": 11.9}}, "structure": {"origin_choice": 2, "cell": {"a": 3.656, "c": 6.091}, "sites": [["Ni", "2a", 0.75, 0.25, 0], ["Al", "2c", 0.25, 0.25, 0.3844], ["O", "2b", 0.75, 0.25, 0.5], ["N", "2c", 0.25, 0.25, 0.083]], "relaxed_in": "r²SCAN", "starting_structure": "a calculated one from the Open Quantum Materials Database"}, "ground_state": {"method": "r²SCAN", "program": "our DFT code", "energy_above_hull_meV_per_atom": 332, "magnetic_order": "none"}, "notes_on_the_results": {"notes": ["The remaining notes are on the crystal's structure and ground state.", "The ground state's bands, in r²SCAN, touch or overlap only slightly, and that functional can close a real gap."]}, "run_times": {"this_property": ["Our DFT code, r²SCAN single point with Bader charges (8 atoms, 1,024 k-points): 14 s on 4 vCPUs (AMD EPYC)."]}}